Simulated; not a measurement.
{"formula": "BaAl2Se2S2", "space_group": "Cccm", "property": "dielectric response", "method": {"name": "r²SCAN perturbation theory for the field, and r²SCAN+rVV10 finite displacements for the vibrations, at 0 K", "program": "dft", "known_error": "In our tests against measurements, in r²SCAN, electronic permittivities of main-group and closed-shell compounds were typically 4% too high (65 crystals), and static ones under 20 were 4% off (85, mostly measured at room temperature)."}, "notes": ["The indices and the reflectance, at normal incidence, hold well below the gap and above the vibrations, and the polarisability is by Clausius and Mossotti's relation. A single permittivity is a mean over directions, and the single index and the reflectance follow from the mean electronic permittivity. The principal indices are listed lowest first, and the birefringence is their spread.", "Tensors have x along a and y in the plane of a and b, and a Born tensor is that of the atom at its site's listed position, with a row for each direction of the field.", "The listed frequencies are harmonic, at Γ and transverse, with each degenerate set given once. Stability away from Γ wasn't calculated.", "The remaining notes are on the crystal's structure and ground state.", "The gap in r²SCAN+rVV10 is typically 20 to 30% too narrow, by our tests."], "values": {"static_permittivity": 7.81, "electronic_permittivity": 4.44, "ionic_permittivity": 3.38, "refractive_index": 2.11, "principal_refractive_indices": [2.036, 2.112, 2.168], "birefringence": 0.132, "reflectance_below_the_gap": 0.127, "electronic_polarisability_Å3_per_formula_unit": 24.1, "static_permittivity_tensor": [[8.69, 0, 0], [0, 6.97, 0], [0, 0, 7.78]], "electronic_permittivity_tensor": [[4.7, 0, 0], [0, 4.15, 0], [0, 0, 4.46]], "born_charges_e": [{"site": "Ba", "mean": 2.65, "tensor": [[1.95, 0, 0], [0, 3.13, 0], [0, 0, 2.87]]}, {"site": "Al", "mean": 2.33, "tensor": [[3.25, 0.26, 0], [0.03, 1.71, 0], [0, 0, 2.03]]}, {"site": "Se", "mean": -1.74, "tensor": [[-1.94, -0.3, 0], [-0.31, -1.33, 0], [0, 0, -1.93]]}, {"site": "S", "mean": -1.92, "tensor": [[-2.28, -0.24, 0], [-0.22, -1.94, 0], [0, 0, -1.54]]}], "infrared_active_frequencies_cm-1": [53, 69, 83, 94, 116, 153, 154, 188, 237, 240, 374, 377, 377, 453, 454], "permittivity_that_each_adds": [0.35, 0.09, 0.23, 0.61, 0.55, 0.09, 0.03, 0.22, 0.03, 0.01, 0.28, 0.62, 0.02, 0.18, 0.07], "other_optical_frequencies_cm-1": [33, 55, 82, 87, 102, 108, 127, 137, 158, 162, 168, 172, 185, 192, 196, 300, 302, 319, 324, 364, 365, 411, 481, 485], "highest_polar_longitudinal_frequency_cm-1": 483}, "structure": {"cell": {"a": 6.068, "b": 11.181, "c": 11.15}, "sites": [["Ba", "4a", 0, 0, 0.25], ["Al", "8l", 0.0075, 0.2589, 0], ["Se", "8k", 0.25, 0.25, 0.3374], ["S", "8l", 0.235, 0.0963, 0]], "relaxed_in": "r²SCAN+rVV10", "starting_structure": "a calculated one, made by putting other elements into a structure from the Materials Project or the Crystallography Open Database and relaxing it with the learned potential PET-OMat"}, "ground_state": {"method": "r²SCAN+rVV10", "program": "dft", "energy_above_hull_meV_per_atom": 7, "magnetic_order": "none"}, "notes_on_the_results": {"notes": ["Of the 3.38 that the ions add to the mean permittivity, 0.62 comes from the vibration at 377 cm⁻¹ (kinetic energy 66% Al and 32% S), 0.61 from that at 94 cm⁻¹ (63% Ba and 31% Se) and 0.55 from that at 116 cm⁻¹ (57% Ba, 24% S and 15% Al). The lowest vibration that adds 0.1 or more is at 53 cm⁻¹ (49% Se and 34% Ba), and adds 0.35. The polar vibrations' mean frequency, weighted by what each adds and taken over inverse squares, is 104 cm⁻¹.", "The lowest optical vibration's kinetic energy is 76% Ba and 20% Se, and the highest one's 77% Al and 21% S.", "The structure's symmetry forbids piezoelectricity."]}, "run_times": {"this_property": ["r²SCAN+rVV10 finite-difference Γ-point phonons with their ground state (14 atoms, 24 k-points): 6 s on one H100 GPU.", "r²SCAN DFPT permittivity and Born charges with their ground state (14 atoms, 24 k-points, further k-points of its own for the field's response): 73 s on 4 vCPUs (Intel Xeon Platinum 8375C).", "Together these used 4.9 vCPU-minutes and 6 s of an H100."]}}